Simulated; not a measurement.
{"formula": "C9H10N2O5", "space_group": "P-1", "property": "orbital make-up of the electronic states", "method": {"name": "r²SCAN+rVV10, with Löwdin's projections of the states", "program": "our DFT code", "known_error": "In our tests on 61 crystals, our DFT code and VASP agreed within 0.05 eV on a centre and 1 point on a share nine times in ten, but another choice of orbitals often changes a share by 10 to 60% of itself, and typically moves a centre by 0.1 eV, or by 0.3 for an early metal's d and 0.7 for a metal's p."}, "notes": ["Our DFT code projects the states on free atoms' orbitals, made orthogonal by Löwdin's method, and our own script averages over energy, so counts and shares are approximate.", "A shell's centre is the mean energy of the middle 80% of its filled states, over all its element's atoms, and its marks are the means around their 10% and 90% points. Its count includes its share of the bonds, so a formally empty shell has one too.", "What a shell has below the lowest energy that is counted, as in the 2s bands of N, O and F, is left out, so its count can be short.", "Energies are from the valence-band top, and states are counted down to −12 eV. A shell may have gaps between its marks, so its centre is a mean and needn't be a level. Weight in a distant band can pull a mark far out, and the centre too.", "The shares of the highest filled and the lowest empty state are means over any states that are degenerate with them. Those within 0.3 eV can differ, since a flatter band nearby can outweigh that state.", "The rest of the states lies in shells that aren't named, such as most elements' outer s, or in no orbital, as between the atoms.", "The remaining notes are on the crystal's structure and ground state.", "In a crystal of molecules, the gap in r²SCAN+rVV10 was typically 35 to 45% narrower than by G₀W₀ in our tests."], "structure": {"cell": {"a": 5.054, "b": 7.447, "c": 12.919, "alpha": 75.28, "beta": 82.43, "gamma": 78.27}, "sites": [["C", "2i", 0.0107, 0.3268, 0.4282], ["C", "2i", 0.0337, 0.2494, 0.0629], ["C", "2i", 0.0416, 0.7941, 0.4626], ["C", "2i", 0.0695, 0.1037, 0.1674], ["C", "2i", 0.1038, 0.556, 0.2323], ["C", "2i", 0.1382, 0.4177, 0.704], ["C", "2i", 0.2578, 0.2862, 0.3696], ["C", "2i", 0.2663, 0.2262, 0.9792], ["C", "2i", 0.3045, 0.4041, 0.2694], ["H", "2i", -0.0154, 0.6136, 0.9184], ["H", "2i", 0.1203, 0.9735, 0.6893], ["H", "2i", 0.1579, 0.7553, 0.9659], ["H", "2i", 0.1388, 0.6539, 0.1564], ["H", "2i", 0.2996, 0.3012, 0.732], ["H", "2i", 0.3189, 0.8379, 0.3366], ["H", "2i", 0.4074, 0.1661, 0.4034], ["H", "2i", 0.4301, 0.6524, 0.4452], ["H", "2i", 0.4362, 0.0605, 0.889], ["H", "2i", 0.4941, 0.3786, 0.2212], ["O", "2i", 0.1451, 0.0797, 0.5779], ["O", "2i", 0.1451, 0.884, 0.7656], ["O", "2i", 0.265, 0.0823, 0.9359], ["O", "2i", 0.2809, 0.9904, 0.1887], ["O", "2i", 0.4357, 0.3274, 0.9538], ["N", "2i", 0.1861, 0.5284, 0.6074], ["N", "2i", 0.2858, 0.7607, 0.4126]], "relaxed_in": "r²SCAN+rVV10", "starting_structure": "a measured one from the Crystallography Open Database"}, "values": {"filled_shells": {"C 2p": {"electrons_per_atom": 2.5, "centre_eV": -4.71, "lower_mark_eV": -9.1, "upper_mark_eV": -0.8}, "H 1s": {"electrons_per_atom": 0.6, "centre_eV": -5.84, "lower_mark_eV": -9.8, "upper_mark_eV": -2.7}, "O 2p": {"electrons_per_atom": 4.7, "centre_eV": -3.39, "lower_mark_eV": -7.9, "upper_mark_eV": -0.5}, "N 2p": {"electrons_per_atom": 3.9, "centre_eV": -4.06, "lower_mark_eV": -9.0, "upper_mark_eV": -0.3}}, "shares_within_0.3_eV_of_the_valence_band_top_percent": {"O 2p": 45, "C 2p": 26, "N 2p": 21, "H 1s": 2, "the rest": 6}, "shares_within_0.3_eV_of_the_conduction_band_bottom_percent": {"C 2p": 63, "N 2p": 24, "O 2p": 8, "the rest": 4}, "shares_of_the_highest_filled_state_percent": {"O 2p": 41, "N 2p": 26, "C 2p": 23, "H 1s": 3, "the rest": 7}, "shares_of_the_lowest_empty_state_percent": {"C 2p": 64, "N 2p": 24, "O 2p": 7, "the rest": 4}}, "ground_state": {"method": "r²SCAN+rVV10", "program": "our DFT code", "energy_above_hull_meV_per_atom": 172, "magnetic_order": "none"}, "notes_on_the_results": {"notes": ["The remaining notes are on the crystal's structure and ground state.", "Its volume ends 6% smaller than in the measured structure from which it began. The calculation leaves out thermal and zero-point expansion."]}, "run_times": {"this_property": ["Our DFT code, r²SCAN+rVV10 single point with density of states (52 atoms, 60 k-points, 440-point k-mesh for the density of states): 2.1 min on 16 vCPUs (AMD EPYC)."]}}